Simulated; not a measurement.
{"formula": "Ba2MnO4", "space_group": "I4/mmm", "property": "band gap and magnetic moments under pressure", "method": {"name": "r²SCAN+U (U = 1.7 eV on Mn), from cells of slightly less and more volume with the shape and atoms relaxed, at 0 K", "program": "dft", "known_error": "In our tests of r²SCAN on nine mostly stiff crystals without moments, the gap's dE/d ln V was on average 1.0 eV from the measured one and its dE/dP 7 meV per GPa, though a soft crystal's error per GPa can be many times that, and those tests say nothing of a magnet's slopes."}, "notes": ["The remaining notes are on the crystal's structure and ground state.", "In our tests on oxides, the gap in r²SCAN with a U missed measured ones by 0.5 eV on average, and was about as often too wide as too narrow.", "r²SCAN+U can choose the wrong magnetic order, or give one to a crystal that really has none."], "caution": "Some of these results are doubtful; see the notes after them.", "values": {"gap_slope_with_pressure_meV_per_GPa": 20.8, "gap_slope_with_log_volume_eV": -2.24, "least_direct_gap_slope_with_log_volume_eV": null, "log_moment_slope_with_log_volume": 0.4, "hydrostatic_bulk_modulus_GPa": 108}, "structure": {"cell": {"a": 3.93, "c": 13.259}, "sites": [["Ba", "4e", 0, 0, 0.356], ["Mn", "2a", 0, 0, 0], ["O", "4c", 0, 0.5, 0], ["O", "4e", 0, 0, 0.1451]], "relaxed_in": "r²SCAN+U (U = 1.7 eV on Mn)", "starting_structure": "a calculated one from the Materials Project"}, "ground_state": {"method": "r²SCAN+U", "program": "dft", "energy_above_hull_meV_per_atom": 27, "band_gap_eV": 0.71, "magnetic_order": "antiferromagnetic"}, "notes_on_the_results": {"notes": ["With 2% less and more volume (steps of 0.02 in ln V), and the shape and atoms relaxed, in the same magnetic order, the pressure changes by +2.31 and −2.00 GPa, which is a bulk modulus of 108 GPa. Each 1% of volume changes a by 0.28% and c by 0.44%.", "The r²SCAN+U gap changes by +45 meV when squeezed and by −45 meV when stretched, so dE/d ln V is −2.24 eV and dE/dP is 20.8 meV per GPa.", "The least direct gap changes by +42 meV when squeezed and by −52 meV when stretched. Those make no single slope. The squeezed side alone gives a dE/d ln V of −2.11 eV and the stretched side −2.59, and neither counts as a result.", "The integral of the spin density's size, which is 0.48 μB per atom, changes by −0.81% when squeezed and by +0.79% when stretched, so d ln m/d ln V is 0.40.", "The remaining notes are on the crystal's structure and ground state.", "Learned potentials relaxed some other structures of this formula and put them higher, and DFT didn't calculate them, so one may still be lower."]}, "run_times": {"this_property": ["r²SCAN+U relaxation in a fixed cell, 8 runs (14 atoms, 200 k-points, spin-polarised): from 10 s (1 step) to 19 s (4 steps) on 16 vCPUs (AMD EPYC), summing to 2.0 min.", "r²SCAN+U single point with band energies, 3 runs (14 atoms, 200 k-points, bands at 49 k-points, spin-polarised): 8 to 14 s each on 16 vCPUs (AMD EPYC), summing to 35 s.", "Together these used 42 vCPU-minutes."]}}